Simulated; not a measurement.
{"film": "amorphous In–Ga oxide (In:Ga = 2:1)", "defect": "an oxygen vacancy", "method": "Plane-wave PAW DFT in VASP 6.6.1, with the potentials In_d, Ga_d_GW, Zn, O and H, at 450 eV, in a periodic amorphous cell of about 72 metal atoms, made self-consistent at the one k-point (¼, ¼, ¼). Each run begins with a rough one in PBEsol, which in a charged cell gives a BRMIX warning, as it starts from neutral atoms. Every run is a single point at a structure that r²SCAN relaxed in our DFT code, in a cell that a learned potential had quenched. A defect's structure is a minimum from a search about one site. It needn't be the lowest there, nor its charge the stable one. The cell has one defect for about 100 O, and a uniform background cancels any charge. Its O are matched to the perfect film's by the least movement, which also names any vacant site, and a distance from the defect is from the nearest of that site and its H. The O K edge is the absorption of X-rays by one O's 1s electron, in the dipole approximation, as the mean of three polarisations. The cell is made self-consistent, without spin, with a whole 1s electron or half of one taken from that O and from the cell, in the meta-GGA r²SCAN or LAK. With that density held, the empty levels are found at four special k-points. A line's energy is its level, plus the cost in total energy of the whole hole in the same functional, plus one constant for each method, which puts crystalline ZnO's highest peak at 537.6 eV, the median of seven published spectra, which span 1.1 eV. Lines are Gaussians, 1 eV wide at half height, and there are no vibrations or excitations of a second electron. Everything is for 528 to 548 eV. The edge is where the cross-section first reaches 0.25 Mb, the mean energy is weighted by it, and a peak is a maximum that stands out by 3% of the highest. An initial-state shift is the depth of r²SCAN's 1s level with no hole, less the mean in the perfect cell. For that, the levels of the half of the atoms that lie furthest from the defect are aligned with the perfect cell's. The O is the hydroxyl's, or at a vacancy the one within 4 Å whose level the vacancy changes most, up or down. It's compared with the O at the same site of the perfect film. A film's spectrum would be the mean over all its O. In, Ga and Zn count as bonded to O within 2.65, 2.35 and 2.5 Å, and to H within 2.45, 2.2 and 2.25, and H to O within 1.3.", "film's_making": "The film is modelled by 8 cubic, periodic and stoichiometric cells of 180 atoms, with no surface and no hydrogen of their own. A learned potential cooled each from a melt, at 10 K/ps from 1,900 to 700 K, at no pressure. r²SCAN relaxed the cells to zero pressure, though a cube keeps a shear stress of about 1 GPa, and aged them: it put a vacancy (neutral, and +2) or a proton at each O, or a hydride beside each metal atom, relaxed, undid that and relaxed again, and kept any form that was over 0.04 eV lower with no O–O or metal–metal bond. A wider search can still find lower ones. A sputtered or ALD film isn't made so, and its structure may differ.", "known_errors": "At three sites in r²SCAN with a whole hole, a 3×3×3 mesh in place of the four k-points changed the cross-section by 1% on average, and moved the edge and peaks by at most 0.1 eV, though a faint peak can come or go. No larger cell was tried, and no second code has repeated a spectrum.", "lab_check": "Six measured peaks of crystalline β-Ga₂O₃, In₂O₃ and Mg(OH)₂ were compared with our nearest ones. On the scale that we had fixed beforehand, from the highest peaks of ZnO and MgO, r²SCAN's with a whole hole were 1.0 eV off on average, or 30% of the peaks' spacing, which misses our bar of 15%. That matched different peaks of MgO, so after seeing the spectra we set the scale here on ZnO alone. On it the miss is 0.5 eV (15%) with a whole hole in either functional, which is no fresh test. Half a hole does as well on the oxides, but gives no separate first peak in the hydroxide. The heights weren't checked, and we found no measured spectrum of a film like these or of a defect.", "series": "O K edges: oxygen vacancies in amorphous In–Ga oxide (In:Ga = 2:1)", "cell": {"name": "cell 5, site 170", "atoms_with_no_defect": "In48 Ga24 O108", "side_Å": 13.2, "film's_density_g/cm³": 6.44}, "charge": "0", "metals_about_the_vacant_site_in_the_perfect_film": "InGa2", "atoms_within_4_Å_of_the_defect_or_described_below,_by_their_numbers_in_this_cell,_xyz_in_Å": "the vacant site: 0.00 0.00 0.00; In 9: 1.31 -0.71 0.14; Ga 68: -1.37 -0.60 1.11; O 95: -2.69 0.41 0.12; O 109: -1.66 -2.19 0.06; O 81: -0.36 3.03 0.34; O 113: 2.74 0.31 1.38; O 91: 1.06 -0.29 -2.90; O 163: -0.82 2.11 -2.17; In 21: -2.16 2.31 -0.55; Ga 70: -0.59 0.55 -3.11; O 103: 1.36 -2.96 -0.39; O 129: -1.86 0.54 2.69; O 112: 2.24 2.12 -1.22; Ga 50: -1.71 -2.35 -1.74; O 119: -1.78 -0.77 -2.79; O 149: 3.22 -0.59 -1.07; O 138: 0.86 0.10 3.57; O 88: -2.01 -1.94 2.53; Ga 60: 2.17 1.28 2.84; In 0: 0.70 3.57 -1.35; O 126: 2.12 -2.36 2.24", "about_this_form": ["The film doesn't go back once this defect is undone, so its changes include a lasting rearrangement."], "O": "atom 119", "is": "the most changed O within 4 Å", "neighbours_(and_how_many_O_each_metal_has)": "Ga at 1.81 Å (4 O), Ga at 1.90 Å (4 O), In at 2.13 Å (6 O)", "from_the_defect_Å": 3.4, "in_the_perfect_film": "Ga at 1.82 Å (4 O), Ga at 1.94 Å (5 O), In at 2.16 Å (6 O)", "moved_from_there_Å": 0.3, "initial-state_shift_in_r²SCAN_eV": -0.02, "of_which_the_change_from_the_perfect_film_eV": 0.49, "absorption_in_the_perfect_film": {"cross-section_in_Mb_at_every_0.5_eV_from_528_eV": {"r²SCAN, whole hole": "0.00 0.00 0.00 0.00 0.00 0.01 0.04 0.09 0.18 0.33 0.54 0.75 0.89 1.03 0.91 0.70 0.70 0.69 0.70 0.81 0.96 0.97 0.86 0.78 0.69 0.59 0.52 0.45 0.40 0.36 0.34 0.33 0.34 0.35 0.35 0.35 0.38 0.39 0.35 0.32 0.31", "r²SCAN, half a hole": "0.00 0.00 0.00 0.00 0.01 0.03 0.07 0.12 0.19 0.30 0.44 0.55 0.71 0.94 0.95 0.88 0.83 0.73 0.72 0.88 1.04 1.08 1.10 1.03 0.96 0.92 0.77 0.61 0.52 0.47 0.44 0.42 0.42 0.42 0.42 0.46 0.47 0.43 0.39 0.38 0.34", "LAK, whole hole": "0.00 0.00 0.00 0.00 0.00 0.01 0.04 0.09 0.19 0.34 0.55 0.75 0.88 1.00 0.89 0.71 0.69 0.65 0.67 0.79 0.94 0.93 0.82 0.75 0.66 0.57 0.51 0.45 0.39 0.35 0.34 0.33 0.34 0.35 0.34 0.35 0.38 0.38 0.35 0.31 0.30"}, "peaks_in_eV_(and_Mb)": {"r²SCAN, whole hole": "534.5 (1.03), 538.2 (0.99), 546.3 (0.39)", "r²SCAN, half a hole": "534.7 (0.97), 538.9 (1.10), 545.8 (0.47)", "LAK, whole hole": "534.5 (1.00), 538.2 (0.96), 546.3 (0.39)"}, "edge_eV": {"r²SCAN, whole hole": 532.26, "r²SCAN, half a hole": 532.31, "LAK, whole hole": 532.22}, "mean_energy_eV": {"r²SCAN, whole hole": 538.75, "r²SCAN, half a hole": 539.15, "LAK, whole hole": 538.72}}, "absorption_with_the_defect": {"cross-section_in_Mb_at_every_0.5_eV_from_528_eV": {"r²SCAN, whole hole": "0.00 0.00 0.00 0.00 0.00 0.00 0.01 0.04 0.10 0.18 0.33 0.59 0.90 1.09 1.07 0.88 0.80 0.88 0.96 0.90 0.87 0.88 0.81 0.71 0.62 0.54 0.47 0.44 0.40 0.36 0.34 0.36 0.37 0.35 0.32 0.30 0.28 0.28 0.28 0.29 0.32", "r²SCAN, half a hole": "0.00 0.00 0.00 0.00 0.00 0.01 0.04 0.07 0.12 0.19 0.30 0.46 0.64 0.85 1.00 0.94 0.88 0.94 0.97 1.01 1.14 1.15 1.07 0.99 0.86 0.74 0.67 0.60 0.51 0.44 0.44 0.48 0.47 0.44 0.39 0.35 0.33 0.32 0.32 0.34 0.36", "LAK, whole hole": "0.00 0.00 0.00 0.00 0.00 0.00 0.01 0.05 0.10 0.18 0.33 0.59 0.90 1.07 1.05 0.89 0.81 0.88 0.94 0.85 0.81 0.84 0.79 0.69 0.60 0.52 0.45 0.42 0.40 0.36 0.33 0.35 0.35 0.33 0.31 0.29 0.28 0.27 0.28 0.29 0.31"}, "peaks_in_eV_(and_Mb)": {"r²SCAN, whole hole": "534.7 (1.11), 537.0 (0.96)", "r²SCAN, half a hole": "535.1 (1.00), 538.2 (1.17), 543.6 (0.48)", "LAK, whole hole": "534.7 (1.08), 536.9 (0.94)"}, "edge_eV": {"r²SCAN, whole hole": 532.77, "r²SCAN, half a hole": 532.81, "LAK, whole hole": 532.77}, "mean_energy_eV": {"r²SCAN, whole hole": 538.65, "r²SCAN, half a hole": 539.09, "LAK, whole hole": 538.63}}, "change_from_the_perfect_film_eV": {"edge": {"r²SCAN, whole hole": 0.51, "r²SCAN, half a hole": 0.5, "LAK, whole hole": 0.55}, "mean energy": {"r²SCAN, whole hole": -0.09, "r²SCAN, half a hole": -0.06, "LAK, whole hole": -0.09}}, "run_times": ["r²SCAN ground state, with core levels and field gradients, in VASP, 2 runs (179 to 180 atoms): 543 to 672 s each on 16 vCPUs (AMD EPYC, Intel Xeon).", "r²SCAN single point with a core hole, and its absorption at that density, in VASP, 2 runs (179 to 180 atoms): 3,342 to 4,349 s each on 16 vCPUs (AMD EPYC, Intel Xeon).", "r²SCAN single point with half a core hole, and its absorption at that density, in VASP, 2 runs (179 to 180 atoms): 1,739 to 3,197 s each on 16 vCPUs (AMD EPYC).", "LAK single point with a core hole, and its absorption at that density, in VASP, 2 runs (179 to 180 atoms): 3,605 to 5,355 s each on 16 vCPUs (AMD EPYC, Intel Xeon).", "LAK ground state, with core levels and field gradients, in VASP, 2 runs (179 to 180 atoms): 1,125 to 1,166 s each on 16 vCPUs (AMD EPYC)."]}